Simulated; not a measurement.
{"formula": "CsK(H6TeO6)(SO4)", "space_group": "P2_1/c", "property": "band gap", "method": {"name": "HSE06, without phonons or spin–orbit coupling, but for the values that name the coupling", "program": "dft", "known_error": "In our tests on crystals other than halides to which it gave 4 to 6 eV, HSE06 missed 14 measured band gaps by 0.4 eV on average, nearly always too narrow, and 28 edges of absorption by as much, either way."}, "notes": ["The change that spin–orbit coupling makes to the gap is from HSE06 made self-consistent with it."], "structure": {"cell": {"a": 12.594, "b": 6.574, "c": 15.12, "beta": 126.33}, "sites": [["Cs", "4e", 0.002, 0.2215, 0.1361], ["K", "4e", 0.4673, 0.2081, 0.3489], ["H", "4e", 0.0512, 0.2362, 0.4305], ["H", "4e", 0.2509, 0.5155, 0.8824], ["H", "4e", 0.2541, 0.036, 0.8677], ["H", "4e", 0.2942, 0.5631, 0.6078], ["H", "4e", 0.3115, 0.5186, 0.1416], ["H", "4e", 0.476, 0.7007, 0.4119], ["Te", "4e", 0.2891, 0.2421, 0.5167], ["S", "4e", 0.2238, 0.7474, 0.2292], ["O", "4e", 0.091, 0.7005, 0.1982], ["O", "4e", 0.1296, 0.2422, 0.007], ["O", "4e", 0.1963, 0.115, 0.8789], ["O", "4e", 0.2243, 0.7335, 0.1311], ["O", "4e", 0.2371, 0.5144, 0.9404], ["O", "4e", 0.2632, 0.5445, 0.7753], ["O", "4e", 0.3202, 0.5971, 0.3129], ["O", "4e", 0.358, 0.0131, 0.1028], ["O", "4e", 0.3709, 0.0925, 0.6519], ["O", "4e", 0.4469, 0.2304, 0.5238]], "relaxed_in": "r²SCAN", "starting_structure": "a calculated one from the Materials Project"}, "values": {"band_gap_eV": 5.56, "gap_type": "direct", "valence_top_at": "Γ", "conduction_bottom_at": "Γ", "least_direct_gap_eV": 5.56, "band_gap_with_spin_orbit_eV": 5.56, "least_direct_gap_with_spin_orbit_eV": 5.56}, "ground_state": {"method": "r²SCAN", "program": "dft", "energy_above_hull_meV_per_atom": 0, "band_gap_eV": 4.35, "band_gap_with_spin_orbit_eV": 4.35, "magnetic_order": "none"}, "notes_on_the_results": {"notes": ["The remaining notes are on the crystal's structure and ground state.", "The crystal's relaxation began in space group Pc with 80 atoms in the primitive cell, and ended within 0.03 Å of the higher symmetry of space group P2_1/c."]}, "run_times": {"this_property": ["HSE06 single point with band energies (80 atoms, 9 k-points, bands at 8 k-points): 87 s on 32 vCPUs (AMD EPYC).", "HSE06 single point (80 atoms, 9 k-points): 43 s on 32 vCPUs (AMD EPYC).", "HSE06+SOC single point (80 atoms, 9 k-points): 5.1 min on 32 vCPUs (AMD EPYC).", "Together these used 3.9 vCPU-hours."]}}